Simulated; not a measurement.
{"material": "amorphous B₅₃Al₃₅Zn₁₂ oxide", "family": "silicate glasses and oxynitrides", "design": {"base": "B", "second": "Al", "second_percent": 35, "third": "Zn", "third_percent": 12, "fourth": null, "fourth_percent": 0, "nitrogen": 0}, "nominal_atomic_percent": {"Al": 14.34, "B": 21.72, "O": 59.02, "Zn": 4.92}, "method": "One cell of this glass, which learned potentials quenched from the melt and DFT then relaxed. One cell's values scatter about the glass's. Springs kept the hot anions from pairing. So fast a quench leaves more disorder than a real glass has, and the composition may really crystallise or unmix. VASP then calculated the cells in r²SCAN+rVV10 at one k-point, without spin. A cell counts as relaxed if no force is over 0.15 eV/Å. A learned potential proposes how the ions follow a strain or a field, and directions in which it slides are pinned. That can leave one cell's modulus a fifth too high. The moduli are Voigt's averages, an upper bound. Neighbours are counted within 1.32 times the cation's usual distance to its three nearest anions, and their means are over the cations. The mean bond length averages each kind of bond's median. The formation energy is from the elements' crystals and molecules, whose runs had their own cutoff and k-meshes, with no correction. The electrons' responses are plain r²SCAN's. The spectrum is of independent electrons on a finer mesh, with the empty bands raised by HSE06's shift. Tauc's line is fitted where α is 30,000 to 200,000 per cm, and no gap is given where it ends well below the cells' lowest transitions. The index is at 633 nm, from ε∞ in a finite field, with that spectrum's dispersion.", "check_against_measurements": {"summary": "Against measurements on dense films and bulk glasses of oxides and oxynitrides, this method's mean error, and its root-mean-square error in a change, were: density 1% low and 5% (45 cases); Young's modulus 18% low and 21% (29 cases); index 1% high and 3% (34 cases); dielectric constant κ 3% low and 37% (76 cases); Tauc gap 13% low and 23% (31 cases, and 1 with no value). Over amorphous materials of all sorts, they were 1% high and 2% for 50 bond lengths, and 1% high and 13% for 53 coordination numbers. No formation energy or thermal conductivity was compared.", "properties": {"density": {"bar": "met", "least_change_taken_as_resolved": "12%"}, "Young's modulus": {"bar": "missed, with an error in a change of 21% (23% among films), against a bar of 11% and 64% for predicting no change", "least_change_taken_as_resolved": "26%"}, "refractive index": {"bar": "missed, with an error in a change of 4.1% among films, against a bar of 3.5% and 19% for predicting no change", "least_change_taken_as_resolved": "7%"}, "dielectric constant κ": {"bar": "missed, with an error in a change of 37% (45% among films), against a bar of 15% and 90% for predicting no change", "least_change_taken_as_resolved": "57%"}, "Tauc gap": {"bar": "missed, with an error in a change of 23%, against a bar of 9% and 39% for predicting no change", "least_change_taken_as_resolved": "26%"}, "mean bond length": {"bar": "missed, with an error in a change of 2.7% among films, against a bar of 2% and 22% for predicting no change", "least_change_taken_as_resolved": "4%"}, "mean coordination number": {"bar": "missed, with an error in a change of 13% (15% among films), against a bar of 10% and 69% for predicting no change", "least_change_taken_as_resolved": "17%"}}}, "atoms_in_the_cell": {"Al": 14, "B": 22, "O": 59, "Zn": 5}, "density_g_per_cm3": 2.553, "youngs_modulus_gpa": 53.623, "mean_coordination": 3.659, "mean_bond_length_angstrom": 1.639, "formation_energy_ev_per_atom": -2.655, "bulk_modulus_gpa": 38.004, "shear_modulus_gpa": 21.198, "failures": [], "structure_from_the_learned_potential": {"cubic_cell_side_angstrom": 10.707, "positions_angstrom": {"Al": [[2.287, 5.05, 10.614], [5.617, 10.504, 9.429], [2.961, 2.333, 7.013], [10.623, 1.581, 5.984], [8.995, 6.997, 4.278], [7.684, 7.989, 1.995], [8.059, 6.318, 10.168], [9.009, 3.666, 3.679], [5.993, 10.153, 3.295], [1.231, 3.207, 4.472], [10.557, 7.189, 1.246], [5.828, 0.608, 6.319], [1.413, 7.266, 6.124], [1.735, 9.355, 1.901]], "B": [[7.285, 3.161, 5.657], [1.614, 3.099, 1.931], [9.029, 4.826, 6.901], [8.573, 2.516, 7.684], [7.896, 9.511, 5.258], [3.718, 0.295, 5.026], [3.696, 4.691, 8.27], [3.337, 9.982, 10.594], [0.641, 9.6, 7.441], [2.473, 6.833, 1.525], [4.71, 6.899, 7.814], [6.738, 7.946, 8.694], [5.79, 0.862, 0.846], [1.205, 10.476, 4.304], [0.244, 5.686, 4.37], [4.256, 7.079, 5.454], [0.351, 5.442, 8.277], [9.742, 3.215, 1.258], [5.978, 7.424, 3.584], [2.05, 0.436, 8.692], [8.038, 10.341, 0.227], [8.549, 3.488, 9.89]], "O": [[3.682, 6.065, 8.067], [2.955, 6.919, 5.502], [1.493, 8.884, 6.738], [2.619, 10.522, 4.454], [0.521, 6.533, 7.468], [8.978, 10.462, 9.956], [8.079, 9.525, 1.259], [8.158, 2.528, 8.941], [7.258, 6.945, 3.572], [6.831, 9.263, 8.846], [0.623, 8.685, 0.715], [3.433, 6.375, 0.625], [9.632, 6.972, 10.486], [10.188, 2.709, 4.629], [5.039, 7.368, 6.588], [0.319, 0.093, 5.276], [9.953, 4.617, 7.902], [2.558, 10.144, 9.444], [5.315, 0.517, 7.945], [9.745, 5.301, 3.795], [1.288, 6.07, 1.314], [8.668, 8.382, 5.458], [1.289, 4.917, 4.609], [2.578, 7.864, 2.34], [4.567, 9.354, 10.388], [9.287, 1.503, 7.144], [9.665, 3.134, 10.61], [3.618, 4.294, 9.578], [2.323, 3.47, 0.812], [7.871, 4.624, 10.01], [7.548, 9.851, 4.0], [0.774, 10.062, 3.12], [0.184, 7.004, 4.795], [5.741, 0.705, 2.151], [0.242, 3.222, 1.929], [3.87, 1.268, 5.964], [6.939, 7.069, 0.612], [1.096, 5.132, 9.331], [8.652, 3.288, 2.034], [2.172, 2.714, 3.099], [7.407, 10.256, 6.332], [0.972, 0.191, 7.881], [6.537, 2.171, 6.054], [3.742, 3.847, 7.234], [8.787, 5.876, 6.144], [10.104, 9.143, 7.918], [6.867, 0.416, 0.003], [5.831, 8.469, 2.635], [5.02, 10.48, 4.774], [7.829, 7.133, 8.551], [9.367, 7.488, 2.511], [2.871, 10.354, 1.072], [5.509, 7.276, 8.884], [4.845, 1.242, 10.641], [8.225, 3.623, 6.786], [2.588, 1.695, 8.644], [7.491, 3.738, 4.501], [1.461, 2.503, 6.106], [4.941, 6.971, 4.276]], "Zn": [[3.501, 2.476, 10.266], [9.284, 7.495, 7.18], [5.039, 7.46, 0.282], [8.474, 10.414, 8.025], [10.159, 8.939, 9.968]]}}, "structure_relaxed_by_dft": {"cubic_cell_side_angstrom": 10.705, "positions_angstrom": {"Al": [[2.283, 5.054, 10.621], [5.617, 10.508, 9.43], [2.964, 2.342, 7.007], [10.609, 1.588, 5.984], [9.0, 6.993, 4.27], [7.695, 7.996, 1.978], [8.062, 6.32, 10.159], [9.006, 3.657, 3.662], [6.002, 10.169, 3.293], [1.232, 3.194, 4.468], [10.558, 7.181, 1.233], [5.824, 0.592, 6.315], [1.419, 7.248, 6.113], [1.724, 9.343, 1.928]], "B": [[7.286, 3.144, 5.636], [1.618, 3.077, 1.924], [9.02, 4.825, 6.893], [8.551, 2.524, 7.685], [7.902, 9.521, 5.26], [3.708, 0.288, 5.027], [3.675, 4.718, 8.267], [3.347, 9.984, 10.636], [0.66, 9.594, 7.433], [2.463, 6.827, 1.543], [4.682, 6.933, 7.816], [6.735, 7.952, 8.696], [5.799, 0.876, 0.844], [1.181, 10.453, 4.33], [0.25, 5.679, 4.35], [4.248, 7.097, 5.449], [0.353, 5.429, 8.275], [9.739, 3.184, 1.239], [5.988, 7.437, 3.583], [2.069, 0.443, 8.705], [8.054, 10.348, 0.224], [8.526, 3.474, 9.891]], "O": [[3.652, 6.097, 8.056], [2.952, 6.897, 5.478], [1.504, 8.86, 6.734], [2.601, 10.496, 4.478], [0.53, 6.508, 7.449], [8.998, 10.464, 9.954], [8.093, 9.536, 1.265], [8.086, 2.544, 8.928], [7.27, 6.959, 3.558], [6.834, 9.267, 8.861], [0.647, 8.671, 0.714], [3.429, 6.389, 0.635], [9.635, 6.977, 10.47], [10.182, 2.708, 4.625], [5.008, 7.428, 6.593], [0.298, 0.082, 5.308], [9.939, 4.61, 7.904], [2.555, 10.175, 9.502], [5.296, 0.492, 7.934], [9.738, 5.292, 3.786], [1.28, 6.056, 1.304], [8.669, 8.383, 5.444], [1.292, 4.903, 4.585], [2.539, 7.842, 2.384], [4.577, 9.355, 10.398], [9.304, 1.523, 7.173], [9.651, 3.091, 10.587], [3.627, 4.327, 9.581], [2.335, 3.47, 0.814], [7.879, 4.627, 10.043], [7.553, 9.886, 4.007], [0.748, 10.043, 3.141], [0.189, 7.0, 4.781], [5.768, 0.727, 2.154], [0.242, 3.194, 1.912], [3.867, 1.276, 5.952], [6.945, 7.08, 0.603], [1.097, 5.126, 9.332], [8.646, 3.271, 2.018], [2.165, 2.679, 3.099], [7.409, 10.249, 6.345], [1.004, 0.177, 7.882], [6.561, 2.133, 6.03], [3.719, 3.868, 7.232], [8.785, 5.878, 6.133], [10.115, 9.14, 7.915], [6.873, 0.418, 10.702], [5.839, 8.488, 2.634], [5.015, 10.468, 4.772], [7.822, 7.129, 8.541], [9.372, 7.484, 2.498], [2.899, 10.323, 1.136], [5.498, 7.284, 8.883], [4.841, 1.236, 10.636], [8.214, 3.623, 6.774], [2.605, 1.706, 8.64], [7.489, 3.736, 4.486], [1.455, 2.496, 6.103], [4.963, 6.982, 4.289]], "Zn": [[3.527, 2.503, 10.26], [9.275, 7.507, 7.164], [5.034, 7.464, 0.275], [8.485, 10.418, 8.026], [10.187, 8.94, 9.957]]}}, "run_times": ["melt and quench on the learned potential PET-MAD-S 1.6 (with VASP's single points, to correct its pressure), 6 runs (100 atoms): 5,020 to 5,457 s each on 4 vCPUs (Intel Xeon).", "r²SCAN+rVV10 relaxation in VASP, 6 runs (100 atoms): 529 to 2,251 s each on 16 vCPUs (AMD EPYC).", "r²SCAN response to a field in VASP, 4 runs (100 atoms): 1,202 to 1,874 s each on 16 vCPUs (AMD EPYC).", "r²SCAN+rVV10 force constants in VASP, 4 runs (100 atoms): 728 to 1,539 s each on 16 vCPUs (AMD EPYC, Intel Xeon).", "r²SCAN+rVV10 elastic constants in VASP, 6 runs (100 atoms): 1,162 to 1,714 s each on 16 vCPUs (AMD EPYC, Intel Xeon).", "HSE06 levels in VASP, 4 runs (100 atoms): 119 to 166 s each on 16 vCPUs (AMD EPYC).", "r²SCAN optical spectrum in VASP, 4 runs (100 atoms): 391 to 638 s each on 16 vCPUs (AMD EPYC, Intel Xeon)."]}